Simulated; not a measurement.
{"formula": "AgCrHfS4", "space_group": "P2", "property": "electric field gradients and quadrupole couplings", "method": {"name": "r²SCAN", "program": "dft", "known_error": "In our tests on 74 crystals, none a known magnet or with a U, 83 quadrupole couplings lay typically 10% from the measured ones, but small ones can be far off, and in four salts with nearly degenerate d orbitals Fe's Mössbauer splittings were mostly 1.6 to 3 times too large."}, "notes": ["The gradients are for atoms at rest. Vzz is the tensor's principal value of largest size. A coupling is the size of eQVzz/h, for the isotope's tabulated quadrupole moment Q (Stone, IAEA, INDC(NDS)-0833, 2021). A site's number counts its element's sites in the structure's order.", "Spin–orbit coupling is left out, which can move the gradients at and beside Hf. In our tests it moved some heavy elements' by next to nothing, and Bi's in Bi₂Se₃ by over half.", "The gradients are those of the magnetic state, whose order, uneven filling of the orbitals or slight distortion can give a site a gradient or an asymmetry that the structure's symmetry forbids. Where it makes a site's atoms differ, the largest is given. An NQR line leaves out the hyperfine field of that order, which would split it.", "The remaining notes are on the crystal's structure and ground state.", "r²SCAN can choose the wrong magnetic order, or give one to a crystal that really has none."], "caution": "Some of these results are doubtful; see the notes after them.", "values": {"sites": {"Ag1": {"Vzz_1e21_V_per_m2": 7.05, "asymmetry": 0.47}, "Ag2": {"Vzz_1e21_V_per_m2": -6.24, "asymmetry": 0.86}, "Cr1": {"Vzz_1e21_V_per_m2": 1.01, "asymmetry": 0.61, "isotope": "53Cr", "quadrupole_coupling_size_MHz": 3.65, "highest_NQR_line_MHz": 1.93}, "Cr2": {"Vzz_1e21_V_per_m2": -0.96, "asymmetry": 0.17, "isotope": "53Cr", "quadrupole_coupling_size_MHz": 3.46, "highest_NQR_line_MHz": 1.74}, "Hf1": {"Vzz_1e21_V_per_m2": 2.31, "asymmetry": 0.32, "isotope": "177Hf", "quadrupole_coupling_size_MHz": 188, "highest_NQR_line_MHz": 39.9}, "Hf2": {"Vzz_1e21_V_per_m2": 1.68, "asymmetry": 0.77, "isotope": "177Hf", "quadrupole_coupling_size_MHz": 137, "highest_NQR_line_MHz": 27.4}, "S1": {"Vzz_1e21_V_per_m2": -3.28, "asymmetry": 0.9, "Vzz_axis": "at 81° to its shortest bond (to Cr)", "isotope": "33S", "quadrupole_coupling_size_MHz": 5.51, "highest_NQR_line_MHz": 3.1}, "S2": {"Vzz_1e21_V_per_m2": -6.29, "asymmetry": 0.38, "Vzz_axis": "towards a neighbouring Hf", "isotope": "33S", "quadrupole_coupling_size_MHz": 10.5, "highest_NQR_line_MHz": 5.4}, "S3": {"Vzz_1e21_V_per_m2": 4.53, "asymmetry": 0.93, "Vzz_axis": "at 22° to its shortest bond (to Cr)", "isotope": "33S", "quadrupole_coupling_size_MHz": 7.6, "highest_NQR_line_MHz": 4.31}, "S4": {"Vzz_1e21_V_per_m2": 4.18, "asymmetry": 0.8, "Vzz_axis": "at 25° to its shortest bond (to Cr)", "isotope": "33S", "quadrupole_coupling_size_MHz": 7.02, "highest_NQR_line_MHz": 3.86}}}, "structure": {"cell": {"a": 6.168, "b": 7.142, "c": 6.552, "beta": 95.53}, "sites": [["Ag", "1a", 0, 0, 0], ["Ag", "1a", 0, 0.4364, 0], ["Cr", "1b", 0, 0.4087, 0.5], ["Cr", "1d", 0.5, 0.1538, 0.5], ["Hf", "1b", 0, -0.0827, 0.5], ["Hf", "1d", 0.5, 0.6451, 0.5], ["S", "2e", 0.1822, 0.6523, 0.7201], ["S", "2e", 0.1973, 0.1702, 0.7116], ["S", "2e", 0.3054, 0.3935, 0.2919], ["S", "2e", 0.3196, -0.0881, 0.282]], "relaxed_in": "r²SCAN", "starting_structure": "a calculated one from the Materials Project"}, "ground_state": {"method": "r²SCAN", "program": "dft", "energy_above_hull_meV_per_atom": 24, "magnetic_order": "antiferromagnetic"}, "notes_on_the_results": {"notes": ["By Löwdin's projections, S2's p orbital along the axis of Vzz holds 1.65 electrons, and the two across it 1.54 each on average; S3's p orbital along the axis of Vzz holds 1.53 electrons, and the two across it 1.60 each on average; S4's p orbital along the axis of Vzz holds 1.53 electrons, and the two across it 1.59 each on average. These counts move charge from anions to cations, so they compare only between sites with like neighbours, and to about 0.03 electron. In our tests an imbalance of under 0.2 electron followed the gradient poorly.", "Where the asymmetry is near 1, Vzz's sign and axis say little.", "The remaining notes are on the crystal's structure and ground state.", "The crystal's relaxation moved far from the starting structure.", "Another structure of this formula, one from the Materials Project in space group Imma, lies 21 meV per atom below the crystal.", "Without a U, the gap in r²SCAN of a compound with moments on an open d shell can be several times too narrow."]}, "run_times": {"this_property": ["r²SCAN single point with electric field gradients (28 atoms, 72 k-points, spin-polarised): 65 s on 16 vCPUs (AMD EPYC).", "r²SCAN single point (28 atoms, 72 k-points, spin-polarised): 84 s on 16 vCPUs (AMD EPYC).", "Together these used 40 vCPU-minutes."]}}